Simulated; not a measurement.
{"formula": "Ba2TeS", "space_group": "P6_3/mmc", "property": "orbital make-up of the electronic states", "method": {"name": "r²SCAN+rVV10, with Löwdin's projections of the states", "program": "our DFT code", "known_error": "In our tests on 61 crystals, our DFT code and VASP agreed within 0.05 eV on a centre and 1 point on a share nine times in ten, but another choice of orbitals often changes a share by 10 to 60% of itself, and typically moves a centre by 0.1 eV, or by 0.3 for an early metal's d and 0.7 for a metal's p."}, "notes": ["Our DFT code projects the states on free atoms' orbitals, made orthogonal by Löwdin's method, and our own script averages over energy, so counts and shares are approximate.", "A shell's centre is the mean energy of the middle 80% of its filled states, over all its element's atoms, and its marks are the means around their 10% and 90% points. Its count includes its share of the bonds, so a formally empty shell has one too.", "Energies are from the valence-band top, and states are counted down to −17 eV. A shell may have gaps between its marks, so its centre is a mean and needn't be a level. Weight in a distant band can pull a mark far out, and the centre too.", "The shares of the highest filled and the lowest empty state are means over any states that are degenerate with them. Those within 0.3 eV can differ, since a flatter band nearby can outweigh that state.", "The rest of the states lies in shells that aren't named, such as most elements' outer s, or in no orbital, as between the atoms. Most metals' empty p shells aren't projected on, so their neighbours' counts and shares take in part of that weight.", "The empty d shell of Ba is projected on for the shares, and not for the counts.", "The d shell of Ba is wide enough to take in part of the neighbours' states, so its weight in the filled states can be too high.", "These states are calculated without spin–orbit coupling, which would split Ba 5p and Te 5p.", "The remaining notes are on the crystal's structure and ground state.", "The gap in r²SCAN+rVV10 is typically 20 to 30% too narrow, by our tests.", "With spin–orbit coupling a gap in r²SCAN+rVV10 is usually too narrow, so it needn't be nearer the real one than the gap without."], "caution": "The crystal's structure or ground state is in some doubt; see the notes after the results.", "values": {"filled_shells": {"Ba 5p": {"electrons_per_atom": 6.0, "centre_eV": -12.57, "lower_mark_eV": -13.0, "upper_mark_eV": -11.9}, "Te 5s": {"electrons_per_atom": 1.9, "centre_eV": -9.22, "lower_mark_eV": -10.2, "upper_mark_eV": -9.2}, "Te 5p": {"electrons_per_atom": 5.4, "centre_eV": -0.9, "lower_mark_eV": -1.8, "upper_mark_eV": -0.3}, "S 3p": {"electrons_per_atom": 5.5, "centre_eV": -1.73, "lower_mark_eV": -2.2, "upper_mark_eV": -1.1}}, "shares_within_0.3_eV_of_the_valence_band_top_percent": {"Te 5p": 79, "Ba 5d": 13, "S 3p": 6, "the rest": 2}, "shares_within_0.3_eV_of_the_conduction_band_bottom_percent": {"Ba 5d": 93, "Te 5p": 2, "S 3p": 1, "the rest": 4}, "shares_of_the_highest_filled_state_percent": {"Te 5p": 80, "S 3p": 12, "Ba 5d": 6, "the rest": 2}, "shares_of_the_lowest_empty_state_percent": {"Ba 5d": 95, "Te 5p": 1, "the rest": 4}}, "structure": {"cell": {"a": 4.691, "c": 15.849}, "sites": [["Ba", "4f", "1/3", "2/3", 0.6123], ["Te", "2c", "1/3", "2/3", 0.25], ["S", "2a", 0, 0, 0]], "relaxed_in": "r²SCAN+rVV10", "starting_structure": "a calculated one from the Alexandria database"}, "ground_state": {"method": "r²SCAN+rVV10", "program": "our DFT code", "energy_above_hull_meV_per_atom": 61, "magnetic_order": "none"}, "notes_on_the_results": {"notes": ["The highest energy at which Ba 5p holds most of the states is −12.35 eV, and the next band begins 1.20 eV above that.", "The remaining notes are on the crystal's structure and ground state.", "Another structure of this formula, one from Alexandria in space group R-3m, lies 30 meV per atom below the crystal."]}, "run_times": {"this_property": ["Our DFT code, r²SCAN+rVV10 single point with density of states, 2 runs (8 atoms, 108 k-points, 784-point k-mesh for the density of states): 13 to 14 s each on 16 vCPUs (Intel Xeon).", "Of these, the runs added for the analysis of the shells (methods run: r²SCAN+rVV10) used 3.7 vCPU-minutes.", "Of these, the runs added for the analysis of the band edges (methods run: r²SCAN+rVV10) used 3.5 vCPU-minutes.", "A calculation may also rest on runs that weren't added for it."]}}